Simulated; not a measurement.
{"molecule": "Si(SiH3)F", "what": "The cross section and rate for the ionisation of fluoro(silyl)silicon by electrons, with its polarisability, in the gas", "formula": "H3FSi2", "ligands": {"SiH3": "silyl"}, "about": "Each species is calculated as one molecule in vacuum, in its lowest form found. Molecules are chosen to fill series, and some have never been made.", "series": ["The ions of SiFX, in the gas", "The ions of Si(SiH3)X, in the gas", "The ions of Si(SiH3)₂₋ₙFₙ, in the gas", "The ions of Si(SiH3)Fₙ, in the gas"], "method": {"structure": "The lowest form found of the neutral, a singlet, from starts that the learned potential OrbMol-v2 proposed. It was relaxed in ωB97X-D3(BJ), in PySCF.", "cross_section": "The binary-encounter-Bethe (BEB) model of Kim and Rudd (Phys. Rev. A 50, 3954), a formula with no fitted constant, on the binding and kinetic energies of Hartree–Fock orbitals from PySCF 2.15.1. Those are in def2-TZVP. The level with the largest share (95%) of the orbital that ωB97X-D3(BJ)'s ion lacks is moved to ωB97M-V's vertical ionisation energy, as is any that lies above that, and the others keep Hartree–Fock's energies, which are often too deep. The rates depend strongly on those levels, so they're rougher than the peak. It's the total over all the ions that a collision gives, but leaves out excitation followed by autoionisation. Orbitals of like energies are listed together. Atoms beyond Ne have that basis uncontracted, and SBKJC core potentials, after Huo and Kim (Chem. Phys. Lett. 319, 576). Ionisation from those cores is left out.", "on_G₀W₀'s_levels": "The same sum, on ωB97X-D3(BJ)'s orbitals in that basis, with their binding energies from PySCF's G₀W₀ (density-fitted, by analytic continuation), and with no level moved. Each estimates a band of the photoelectron spectrum, without spin–orbit coupling, though beyond about 20 eV a real band often breaks up into satellites. Levels that DFT puts deeper than 40 eV only keep DFT's energies, and are marked so. A level's make-up is Löwdin's, in the free atoms' orbitals.", "dipole_and_polarisability": "ωB97M-V without its VV10 term, in PySCF, with all electrons in x2c-TZVPPall and diffuse functions. The polarisability is the electronic part alone, from the dipole in small static fields."}, "checks_against_measurements": ["On 13 measured peak cross sections of main-group molecules (etchants, CO2 and halides of Si, Ga, Ge and Sn), BEB on Hartree–Fock's levels is off by a mean of 1.54 Å² (20.6%), and it misses the limits that were set beforehand (20% in values, 50% in their differences, and 85% of those with the right sign). Its mean signed error is -9.8%, and its largest is 3.71 Å². Its differences between related molecules are 38% off, and 10 of the 11 that are clearly not zero have the right sign. On those 13, BEB on G₀W₀'s levels is off by 22.7%, and misses the limits too. On 7 more (alcohols, oxides of nitrogen and C2H2), which are too few to judge, the two are off by 12.5% and 20.6%, or 16.1% and 19.5% with a rough value for SiMe4.", "The rates, and the cross sections away from the peak, aren't checked.", "On 240 measured photoelectron bands up to 20 eV, of 50 small closed-shell molecules with no metal (matched in order), G₀W₀ is off by a mean of 0.24 eV (1.6%) and at most 1.0 eV, which passes the limit of 3% that was set beforehand. On 58 measured first bands of closed shells, many with heavy atoms, G₀W₀ is off by a mean of 0.15 eV (1.3%) and at most 0.5 eV, which passes the limit of 3% that was set beforehand. Radicals' aren't checked.", "On 16 measured polarisabilities (of hydrides, halides, three metallocenes and OsO4), ωB97M-V is off by a mean of 0.31 Å³ (3.6%), which passes the limit of 6% that was set beforehand, as do its trends. It had no case like this one, so this counts as unchecked."], "vertical_ionisation_energy_eV": {"ωB97M-V": 8.57, "PBE0-D3(BJ)": 8.5, "r²SCAN-D4": 8.42, "B2GP-PLYP-D3(BJ)": 8.51, "CCSD(T)": 8.68}, "Hartree–Fock_orbitals_[binding_eV,kinetic_eV,electrons]": [[8.6, 16.4, 2, "moved to the ionisation energy"], [13.2, 15.0, 4], [13.9, 20.7, 2], [18.1, 76.4, 4], [19.5, 32.5, 2], [20.9, 49.7, 2], [43.2, 102.7, 2], [715.5, 1013.4, 2]], "BEB_cross_section_Å²": {"10 eV": 0.4, "12 eV": 0.937, "15 eV": 1.99, "20 eV": 3.95, "30 eV": 6.65, "50 eV": 8.42, "70 eV": 8.58, "100 eV": 8.12, "200 eV": 6.23, "500 eV": 3.59, "1000 eV": 2.16}, "its_peak": {"eV": 64, "Å²": 8.61}, "BEB_rate_coefficient_for_Maxwellian_electrons_m³_per_s": {"kT = 2 eV": {"value": 4.8e-16, "with_the_methods'_highest_and_lowest_ionisation_energies": [4.4e-16, 5.2e-16]}, "kT = 3 eV": {"value": 3e-15, "with_the_methods'_highest_and_lowest_ionisation_energies": [2.8e-15, 3.2e-15]}, "kT = 5 eV": {"value": 1.6e-14, "with_the_methods'_highest_and_lowest_ionisation_energies": [1.5e-14, 1.6e-14]}, "kT = 10 eV": {"value": 7e-14, "with_the_methods'_highest_and_lowest_ionisation_energies": [6.9e-14, 7.1e-14]}}, "on_G₀W₀'s_levels": {"G₀W₀_levels_[binding_eV,kinetic_eV,electrons,make-up]": [[8.7, 18.8, 2, "66% Si 3p"], [12.6, 15.7, 4, "57% H 1s, 38% Si 3p"], [13.3, 27.3, 2, "38% Si 3s, 32% Si 3p"], [15.9, 77.0, 4, "90% F 2p"], [17.8, 48.4, 2, "51% F 2p, 23% Si 3s"], [18.7, 24.8, 2, "50% Si 3s, 22% F 2p"], [37.1, 103.0, 2, "87% F 2s"], [673.9, 1012.9, 2, "100% F 1s", "DFT's"]], "BEB_cross_section_Å²": {"10 eV": 0.312, "12 eV": 0.798, "15 eV": 2.0, "20 eV": 4.19, "30 eV": 7.09, "50 eV": 8.99, "70 eV": 9.18, "100 eV": 8.69, "200 eV": 6.68, "500 eV": 3.85, "1000 eV": 2.32}, "its_peak": {"eV": 64, "Å²": 9.2}, "BEB_rate_coefficient_for_Maxwellian_electrons_m³_per_s": {"kT = 2 eV": 4.3e-16, "kT = 3 eV": 2.9e-15, "kT = 5 eV": 1.6e-14, "kT = 10 eV": 7.4e-14}, "agreement": "Its first level, at 8.74 eV, is 2% above ωB97M-V's vertical ionisation energy. Its peak is 7% above that on Hartree–Fock's levels, and its rate at kT = 3 eV is 4% below theirs."}, "in_ωB97M-V": {"dipole_moment_D": 0.96, "mean_polarisability_Å³": 9.8}, "atoms_in_ωB97X-D3(BJ)_Å": "Si 0.000 0.000 0.000; Si 1.184 2.061 0.426; H 2.494 1.761 1.065; H 1.441 2.750 -0.869; H 0.433 2.992 1.310; F 1.158 -0.630 -0.950", "run_times": ["ωB97X-D3(BJ) relaxations of a neutral species, with its vibrations, and its single points in four functionals and with spin–orbit coupling, and its ions at that structure, its Hartree–Fock orbitals and its dipole in small fields, in PySCF (6 atoms): 195 s on 4 vCPUs (AMD EPYC).", "a repeat of a neutral's Hartree–Fock orbitals, in PySCF (6 atoms): 10 s on 16 vCPUs (AMD EPYC).", "ωB97X-D3(BJ) single points of a neutral and its cation, with the neutral's Hartree–Fock orbitals and G0W0 levels, in PySCF (6 atoms): 24 s on 4 vCPUs (AMD EPYC)."]}